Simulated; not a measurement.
{"formula": "Cs2Th2S5", "space_group": "Cmce", "property": "effective masses", "method": {"name": "r²SCAN+rVV10 without spin–orbit coupling or phonons, as the bare bands' conductivity masses, averaged over each edge's carriers at 300 K", "program": "The DFT code and BoltzTraP2 26.3.1", "known_error": "We have no test on the bands of thorium, whose masses depend strongly on the functional."}, "notes": ["A carrier's mass is the harmonic mean over directions.", "The distance to the next band is the least at one k-point, among the states within 0.1 eV of the edge.", "In reality an actinide's 5f bands are much changed by spin–orbit coupling and by correlation, which are left out, so the figures for any edge that is made of them are only a rough guide.", "Coordinates of k are in the reciprocal axes of the conventional cell.", "The remaining notes are on the crystal's structure and ground state.", "The gap in r²SCAN+rVV10 is typically 20 to 30% too narrow, by our tests.", "With spin–orbit coupling a gap in r²SCAN+rVV10 is usually too narrow, so it needn't be nearer the real one than the gap without."], "values": {"electron_mass_mₑ": 0.77, "electron_masses_by_direction_mₑ": {"along c": 0.53, "along b": 0.56, "along a": 4.5}, "electron_density_of_states_mass_mₑ": 1.0, "effective_density_of_conduction_states_at_300_K_per_cm3": 2.5e+19, "conduction_bottom_at": "zone-boundary point k = (1, 0, 0)", "distance_to_the_next_conduction_band_eV": 1.14, "hole_mass_mₑ": 1.2, "hole_masses_by_direction_mₑ": {"along c": 0.77, "along b": 0.81, "along a": 48}, "hole_density_of_states_mass_mₑ": 3.1, "effective_density_of_valence_states_at_300_K_per_cm3": 1.4e+20, "valence_top_at": "Γ", "distance_to_the_next_valence_band_eV": 0.0}, "structure": {"cell": {"a": 16.712, "b": 7.899, "c": 7.905}, "sites": [["Cs", "8d", 0.2089, 0, 0], ["Th", "8f", 0, 0.1652, 0.3347], ["S", "4a", 0, 0, 0], ["S", "16g", 0.1044, 0.1436, 0.6434]], "relaxed_in": "r²SCAN+rVV10", "starting_structure": "a calculated one from the Alexandria database"}, "ground_state": {"method": "r²SCAN+rVV10", "program": "dft", "energy_above_hull_meV_per_atom": 0, "magnetic_order": "none"}, "run_times": {"this_property": ["r²SCAN+rVV10 single point with band energies, 6 runs (18 atoms, 3×3×3 k-mesh): from 8 s (bands at 27 k-points) to 97 s (bands at 320 k-points) on 16 vCPUs, summing to 4.3 min.", "r²SCAN+rVV10 single point with band energies (18 atoms, 3×3×3 k-mesh, bands at 1 k-point): 18 s on 4 vCPUs (Intel Xeon).", "BoltzTraP2, band interpolation and Boltzmann transport (18 atoms, 5 bands, 680 irreducible k-points): 12 s on 4 vCPUs (AMD EPYC).", "Together these used 71 vCPU-minutes."]}}